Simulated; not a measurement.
{"formula": "ZnInGaO4", "space_group": "R3m", "property": "point defect", "of": {"defect": "B on Zn's site"}, "method": {"name": "r²SCAN supercell at one k-point, searched from several starting structures in PBEsol, corrected for its size, and set against HSE06's band edges, with the energies of the states that are stable or nearly so from a larger supercell of 175 atoms", "program": "VASP 6.6.1, with our DFT code for the band edges and the permittivity, and pydefect 0.10.1 for the correction", "known_error": "This sort of defect wasn't checked systematically, but donors' levels deeper than 0.1 eV were 0.4 eV from measured ones on average, and anion vacancies' 0.6 eV; formation energies were 0.5 eV off for Schottky and Frenkel pairs, nearly all in halides, and a like calculation of neutral oxygen vacancies was 0.8 eV off; those tests had no larger supercell."}, "notes": ["Charges from +1 to −1 were calculated, in a supercell of 63 atoms whose images lie 9.9 Å apart. There, at one mean-value k-point, away from Γ, VASP relaxed eleven defect structures with PBEsol, and then, with r²SCAN, the best at each charge that the defect held. A relaxation stops, often at its first step in the second functional, once it is predicted to gain under 4 meV more in the first or 8 meV in the second, and that gain is counted. One that runs out of steps may have up to 50 meV left. The size correction (after Kumagai and Oba) uses a static permittivity of 9.4 to 13.0 by axis.", "The remaining notes are on the crystal's structure and ground state.", "The gap of an oxide of Zn, Cd, In or tetravalent Sn in r²SCAN is often half the real one."], "caution": "Some of these results are doubtful; see the notes after them.", "values": {"host_band_gap_eV": 3.01, "stable_charges": [1, 0], "further_charges_may_be_stable": true, "transition_levels": [{"charges": "+1/0", "above_valence_band_eV": 2.98, "below_conduction_band_eV": 0.03, "kind": "shallow donor"}], "formation_energy_with_fermi_level_at_valence_band_top_eV": {"+1": -1.31, "0": 1.67}, "formation_energy_with_fermi_level_in_mid_gap_eV": 0.19, "growth_for_these_energies": {"favours_the_defect": "most", "chemical_potentials_from_elements_at_0_K_eV": {"B": -2.21, "Zn": -0.21}, "in_equilibrium_with": ["the phases into which the crystal would decompose, in its place", "solid In₂O₃ from the Materials Project", "solid ZnO from the Materials Project", "solid InO from Alexandria", "solid InBO₃ from the Materials Project"]}}, "structure": {"cell": {"a": 3.311, "c": 25.764}, "sites": [["Zn", "3a", 0, 0, 0], ["In", "3a", 0, 0, 0.2157], ["Ga", "3a", 0, 0, 0.4316], ["O", "3a", 0, 0, 0.0977], ["O", "3a", 0, 0, 0.3553], ["O", "3a", 0, 0, 0.5074], ["O", "3a", 0, 0, 0.9235]], "relaxed_in": "r²SCAN", "starting_structure": "a calculated one from the Materials Project"}, "ground_state": {"method": "r²SCAN", "program": "our DFT code", "energy_above_hull_meV_per_atom": 22, "magnetic_order": "none"}, "notes_on_the_results": {"notes": ["Aligned by the mean electrostatic potential, HSE06's valence-band top lies 0.96 eV below r²SCAN's, and its conduction-band bottom 0.29 eV above r²SCAN's, whose gap is 1.76 eV with the supercell's settings. Unless it is said below, a deep level stays put while those edges move, so its depth changes by that edge's shift.", "With r²SCAN, VASP also relaxed the states that are stable or nearly so in a larger supercell, of 175 atoms whose images lie 12.8 Å apart, and corrected them likewise. That changed their energies by −0.11 eV at +1. The results include those changes, while the structures and any other state's energy are the first cell's. Counting from the valence-band top, the first cell alone gave (+1/0) shallow, about 0.029 eV from the conduction-band bottom by a hydrogen-like model. A still larger cell might move the formation energy by up to as much again, either way.", "The level (+1/0) is shallow: no deeper state of its electron was found by a search that began in PBEsol, and a hydrogen-like model with a calculated band mass of 0.23 free-electron masses binds it by roughly 0.029 eV.", "At a charge of +1, it has 4 O at 1.55 Å, where Zn had 4 O at 1.99 Å.", "These energies put the crystal 22 meV per atom above its competing phases of other formulas, which is within the functional's error, so it is taken as level with them, which narrows the chemical potentials' range or fixes them.", "At a charge of −1 the extra electrons spread widely from each of the search's usual starting structures that settled in PBEsol, whose conduction band lies too low. So four distorted starting structures were relaxed again at a k-point where that band lies 1.12 eV higher. None gave a settled structure with those electrons localised in the gap. A DX centre isn't ruled out.", "O₂ is taken as no richer than at 1000 K and 1 bar, and all else is at 0 K. With the Fermi level less than 1.31 eV above the valence-band top its energy is below zero, so it would form until it had pushed the Fermi level back.", "Only the nearest neighbours are listed, so longer bonds may be left out. HSE06 often makes so wide a gap too narrow, by a few tenths of an eV or, in the widest, by over 2 eV, so levels may lie further from one edge or both than is given, and one just inside the true gap may be missed. The edges' error also passes into the formation energies of charged states, and of those with a shallow or localised carrier.", "The functionals r²SCAN and HSE06 agree that this defect can turn positive (a donor level), and that it is stable at a charge of +1 and 0. A level counts here however deep it is, and needn't dope the crystal. Further charges may be stable in each. The one level that can be compared is (+1/0): r²SCAN and HSE06 make it shallow by the same hydrogen-like model, and differ by under 1% of the gap. These results aren't independent: the hybrid starts from r²SCAN's structures and spins and tries no other charge, and r²SCAN takes HSE06's band edges. The defect wasn't calculated in DD-RSH-CAM.", "Across a series of dopants on Zn's site in this crystal, r²SCAN, HSE06 and DD-RSH-CAM mostly agree on the trend of the levels that all three give as values. Among 15 dopants, 74 pairs of those levels have the same charges and lie at least 5% of the gap apart in some functional, and all three put 62 of these pairs in the same order. That leaves out any level that one of them doesn't settle, on which they may agree less. On whether a dopant can turn positive, negative, both or neither anywhere in the gap, they agree for 13 of the 15 whose stable charges all three give."]}, "run_times": {"this_property": ["Our DFT code, r²SCAN single point (7 atoms, 121 k-points): 4 s on 4 vCPUs (AMD EPYC).", "Our DFT code, HSE06 single point with band energies (7 atoms, 121 k-points, bands at 3 k-points): 31 s on 16 vCPUs (AMD EPYC).", "Our DFT code, r²SCAN single point with band energies (7 atoms, 432 k-points, bands at 4 k-points): 5 s on 4 vCPUs (AMD EPYC).", "Our DFT code, r²SCAN DFPT Γ-point phonons, permittivity and Born charges with their ground state (7 atoms, 256 k-points, further k-points of its own for the field's response): 15 s on 16 vCPUs (AMD EPYC).", "pydefect, finite-size charge corrections, 11 runs: 2 s each on 4 vCPUs (Intel Xeon), summing to 22 s.", "Its runs, timed or not, include those on the perfect crystal, and any on an element, but not those behind its hull of competing phases."]}}